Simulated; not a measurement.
{"formula": "KCeSiS4", "space_group": "P2_1/m", "property": "effective masses", "method": {"name": "r²SCAN+rVV10 without spin–orbit coupling or phonons, as the bare bands' conductivity masses, averaged over each edge's carriers at 300 K", "program": "The DFT code and BoltzTraP2 26.3.1"}, "notes": ["A carrier's mass is the harmonic mean over directions.", "The distance to the next band is the least at one k-point, among the states within 0.1 eV of the edge.", "A density-of-states mass is that of one band with both spins which would hold as many carriers.", "The moments are held in their order, which a real crystal may have lost at 300 K. Another order, even of nearly the same energy, can halve or double a heavy mass.", "Values are capped at 50 mₑ. A heavier mass is only rough, and the interpolation's noise can make it far too light.", "Coordinates of k are in the reciprocal axes of the conventional cell.", "The remaining notes are on the crystal's structure and ground state.", "r²SCAN leaves the 4f electron of trivalent Ce at the Fermi level, which can make an insulator a metal. A partly filled 4f shell has several states in r²SCAN, and a calculation can end in one that is up to 0.1 eV per atom above the lowest.", "r²SCAN+rVV10 can choose the wrong magnetic order, or give one to a crystal that really has none."], "caution": "Some of these results are doubtful; see the notes after them.", "structure": {"cell": {"a": 6.53, "b": 6.539, "c": 8.581, "beta": 107.59}, "sites": [["K", "2e", 0.2251, 0.25, 0.4336], ["Ce", "2e", 0.2651, 0.25, 0.9468], ["Si", "2e", 0.7112, 0.25, 0.8116], ["S", "2e", 0.8952, 0.25, 0.064], ["S", "2e", 0.9071, 0.25, 0.6575], ["S", "4f", 0.501, 0.0029, 0.2288]], "relaxed_in": "r²SCAN+rVV10", "starting_structure": "a measured one from the Crystallography Open Database"}, "values": {"electron_mass_mₑ": 23, "electron_masses_by_direction_mₑ": {"along b": 15, "along a": 17, "normal to the ab plane": "over 50"}, "electron_density_of_states_mass_mₑ": 9.4, "effective_density_of_conduction_states_at_300_K_per_cm3": 7.2e+20, "conduction_bottom_at": "Γ", "distance_to_the_next_conduction_band_of_its_spin_eV": 0.0, "distance_to_the_conduction_bottom_of_the_other_spin_eV": 0.77, "hole_mass_mₑ": 17, "hole_masses_by_direction_mₑ": {"along b": 5.7, "at 4° from a": "over 50", "at 4° from the normal to the ab plane": "over 50"}, "hole_density_of_states_mass_mₑ": 10, "effective_density_of_valence_states_at_300_K_per_cm3": 8.3e+20, "valence_top_at": "zone-boundary point k = (0.5, 0, 0)", "distance_to_the_next_valence_band_of_its_spin_eV": 0.0, "distance_to_the_valence_top_of_the_other_spin_eV": 1.4}, "ground_state": {"method": "r²SCAN+rVV10", "program": "dft", "energy_above_hull_meV_per_atom": 0, "magnetic_order": "ferromagnetic", "kind_of_order_is_decided_in_this_method": false}, "notes_on_the_results": {"notes": ["Electrons, whose edge lies at Γ: 14.7 mₑ along b, 16.8 along a and 900 normal to the ab plane, with a harmonic mean of 23.3. Their density-of-states mass, that of one band with both spins which would hold as many carriers as all their valleys do, is 9.40 mₑ. At the edge's own wavevector, the next band of its spin lies 0.05 eV higher. Among the states within 0.1 eV of the edge, that vertical distance falls to zero. The other spin's edge lies about 0.77 eV higher.", "The valence band comes within 0.02 eV of its top at Γ too.", "Holes, whose edge lies at the zone-boundary point k = (0.5, 0, 0): 5.74 mₑ along b, 810 at 4° from a and 3300 at 4° from the normal to the ab plane, with a harmonic mean of 17.1. Their band comes within 0.02 eV of that edge at Γ, where the gap counts as direct. Their density-of-states mass, that of one band with both spins which would hold as many carriers as all their valleys do, is 10.3 mₑ. At the edge's own wavevector, the next band of its spin lies 0.17 eV lower. Among the states within 0.1 eV of the edge, that vertical distance falls to zero. The other spin's edge lies about 1.40 eV lower.", "HSE06 puts the conduction bottom at zone-boundary point k = (0.5, 0, 0), so the electrons' masses may differ from these.", "The gap of these bands, 0.84 eV, is well under HSE06's, 3.29, so their edges may be other states than the real ones, or have other shapes.", "The conduction band may be cerium's 4f, which r²SCAN misplaces.", "The remaining notes are on the crystal's structure and ground state.", "The magnetic order is undecided, since the lowest states are too close to rank with confidence.", "Beside the open 4f shell of trivalent Ce, the gap in r²SCAN+rVV10 usually opens at the 4f levels, and one of this size was typically a third of HSE06's in our tests."], "on_the_method": {"known_error": "We have no test on magnets or on bands as narrow as its electrons' and holes', whose masses depend strongly on the functional, and whose real carriers often hop as small polarons."}}, "run_times": {"this_property": ["r²SCAN+rVV10 single point with band energies, 5 runs (14 atoms, 120 k-points, spin-polarised): from 58 s (bands at 1 k-point) to 88 s (bands at 320 k-points) on 16 vCPUs (AMD EPYC), summing to 6.3 min.", "BoltzTraP2, band interpolation and Boltzmann transport (14 atoms, 8 bands, 240 irreducible k-points): 3 s on 4 vCPUs (AMD EPYC).", "Together these used 1.7 vCPU-hours."]}}